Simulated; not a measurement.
{"formula": "BiFeO3", "space_group": "R3m", "property": "surface energy and band edges", "of": {"face": "(0 1 -1 2)", "terminations": ["Bi, with 2 O at 0.80 Å beneath it as cut", "Fe, with O at 0.28 Å beneath it as cut"]}, "method": {"name": "r²SCAN+U (U = 2.5 eV on Fe) on a slab", "program": "dft"}, "notes": ["The cut breaks 8.8 Fe–O (1.94 Å) bonds per nm², besides 17.7 Bi–O (2.93 Å) contacts, for the two new faces together.", "The slab's two sides differ, so its energy and stress are their means, and any pair of numbers is in the order of the terminations.", "With a U, the d or f electrons at a face may have several states, and no other was sought.", "The slab is bare and stoichiometric. A learned potential (PET-OMat) chose its cut.", "The values leave out spin–orbit coupling.", "The remaining notes are on the crystal's structure and ground state.", "A real form can lie above another if it is made at high pressure or temperature. DFT can also misrank two forms, as r²SCAN puts rutile above anatase, and hcp Co above bcc.", "In our tests on oxides, the gap in r²SCAN with a U missed measured ones by 0.5 eV on average, and was about as often too wide as too narrow.", "r²SCAN+U can choose the wrong magnetic order, or give one to a crystal that really has none."], "caution": "Some of these results are doubtful; see the notes after them.", "values": {"mean_surface_energy_J_per_m2": null, "ionisation_energy_eV": null, "electron_affinity_eV": null}, "structure": {"cell": {"a": 5.625, "c": 7.113}, "sites": [["Bi", "3a", 0, 0, 0], ["Fe", "3a", 0, 0, 0.4245], ["O", "9b", 0.1575, 0.8425, 0.2181]], "relaxed_in": "r²SCAN+U (U = 2.5 eV on Fe)", "starting_structure": "a calculated one from the Materials Project", "slab": {"atoms": 60, "thickness_A": 17.2, "surface_cell": {"a": 5.63, "b": 8.04, "gamma": 90.0}}}, "ground_state": {"method": "r²SCAN+U", "program": "dft", "energy_above_hull_meV_per_atom": 23, "magnetic_order": "antiferromagnetic"}, "notes_on_the_results": {"notes": ["As cut, the slab has an electric field inside, from a polar cut or from charge that passes between its sides, and it wasn't relaxed. Another termination of this face needn't have one. Such a field tilts a slab's levels, and makes its energy depend on its thickness. So its figures are unreliable, and none is given as a value.", "The remaining notes are on the crystal's structure and ground state.", "Another structure of this formula, a measured one (COD 2102909) in space group R3c, lies 20 meV per atom below the crystal."], "on_the_method": {"known_error": "None applies, since it gives no value."}}, "run_times": {"this_property": ["The learned potential PET-OMat, first guess at the structure, which DFT may not use (10 atoms): 10 s on 4 vCPUs (AMD EPYC).", "The learned potential PET-OMat, screening and relaxations of candidate slabs, 2 runs (at most 96 atoms): 3.3 min (1 face) and 6.8 min (12 faces) on 16 vCPUs (AMD EPYC).", "r²SCAN+U single point, 5 runs (spin-polarised): from 59 s (60 atoms, 12 k-points, cell with vacuum) to 3.1 min (60 atoms, 70 k-points, cell with vacuum) on 16 vCPUs (AMD EPYC), summing to 9.2 min.", "r²SCAN+U single point (10 atoms, 108 k-points, spin-polarised): 20 s on 4 vCPUs (AMD EPYC).", "r²SCAN+U single point with band energies (10 atoms, 4×4×4 k-mesh, bands at 1 k-point, spin-polarised): 9 s on 4 vCPUs (AMD EPYC).", "HSE06 single point (10 atoms, 4×4×4 k-mesh, spin-polarised): 12 s on 16 vCPUs (AMD EPYC).", "Together these used 5.3 vCPU-hours.", "These runs were for 2 cuts of its faces together."]}}